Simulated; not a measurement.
{"formula": "Sc3Zn3Ga2", "space_group": "Cmcm", "property": "plasma frequency and Fermi velocity", "method": {"name": "r²SCAN", "program": "The DFT code and BoltzTraP2 26.3.1", "known_error": "In our tests on 28 metals, its plasma frequencies missed the measured ones by 13% in the median and were mostly too high, most of all in the magnets Fe and FeSn, at 1.7 and 2.6 times the measured."}, "notes": ["BoltzTraP2 interpolated the bands from 2320 irreducible k-points. The sums over the Fermi surface are at 300 K, without spin–orbit coupling. The plasma frequency is Drude's, unscreened. All electrons are taken to have one mean free path λ, which isn't calculated. Correlations that make electrons heavier are left out."], "structure": {"cell": {"a": 4.158, "b": 10.018, "c": 13.801}, "sites": [["Sc", "4c", 0, 0.1412, 0.25], ["Sc", "8f", 0, 0.4139, 0.1114], ["Zn", "4c", 0, 0.8588, 0.25], ["Zn", "8f", 0, 0.1143, 0.036], ["Ga", "8f", 0, 0.2951, 0.6068]], "relaxed_in": "r²SCAN", "starting_structure": "a calculated one from the Alexandria database"}, "values": {"plasma_frequency_eV": 2.77, "rms_fermi_velocity_1e5_m_per_s": 2.99, "resistivity_times_mean_free_path_1e-16_ohm_m2": 22.1, "lowest_plasma_frequency_eV": 2.29, "highest_plasma_frequency_eV": 3.26, "resistivity_times_mean_free_path_along_best_axis_1e-16_ohm_m2": 16.3, "resistivity_times_mean_free_path_along_worst_axis_1e-16_ohm_m2": 28.3}, "ground_state": {"method": "r²SCAN", "program": "dft", "energy_above_hull_meV_per_atom": 65, "magnetic_order": "none"}, "notes_on_the_results": {"notes": ["The plasma frequency is 3.26 eV along a, 2.67 along c and 2.29 along b, with a root mean square of 2.77. On their own k-mesh, these sums have 0.59 states per eV and atom at the Fermi level.", "The resistivity times λ is 16.3 × 10⁻¹⁶ Ω m² along a, 25.7 along c and 28.3 along b, with a harmonic mean of 22.1."]}, "run_times": {"this_property": ["r²SCAN single point with band energies, 10 runs (16 atoms, 160 k-points): from 15 s (bands at 159 k-points) to 68 s (bands at 947 k-points) on 16 vCPUs, summing to 6.3 min.", "BoltzTraP2, band interpolation and Boltzmann transport, 5 runs (16 atoms, 12 bands): from 4 s (60 irreducible k-points) to 45 s (2,320 irreducible k-points) on 4 vCPUs (AMD EPYC), summing to 66 s.", "Together these used 1.8 vCPU-hours."]}}